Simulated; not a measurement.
{"formula": "CuSO4·H2O", "space_group": "P-1", "property": "refractive index and optical absorption", "method": {"name": "r²SCAN by independent particles, moved to HSE06's gap, without excitons, local fields, phonons or spin–orbit coupling", "program": "dft", "known_error": "We have no test on magnets, and in our tests on 54 other crystals with direct gaps over 1.2 eV, it missed the refractive index measured below the gap by 3% on average."}, "notes": ["The onsets share the error of HSE06's gap. In our tests on nine magnetic oxides of copper, HSE06's gap was always wider than the measured one, by 1.4 eV on average.", "The remaining notes are on the crystal's structure and ground state.", "r²SCAN can choose the wrong magnetic order, or give one to a crystal that really has none."], "caution": "Some of these results are doubtful; see the notes after them.", "values": {"refractive_index_at_long_wavelengths": 1.67, "electronic_permittivity": 2.78, "refractive_index_at_589_nm": 1.69, "refractive_index_at_589_nm_by_polarisation": {"at 40° from b": 1.64, "at 11° from c": 1.69, "at 24° from a": 1.73}, "birefringence_at_long_wavelengths": 0.08, "birefringence_at_589_nm": 0.091, "abbe_number": 38, "onset_of_direct_absorption_at_1_per_μm_eV": 4.23, "onset_above_band_gap_eV": 0.03, "onset_of_direct_absorption_at_10_per_μm_eV": 4.55, "direct_absorption_at_589_nm_per_μm": 0, "efficiency_of_an_ideal_solar_cell_0.5_μm_thick_by_direct_absorption_percent": 0.0}, "structure": {"cell": {"a": 5.002, "b": 5.213, "c": 7.647, "alpha": 110.36, "beta": 107.89, "gamma": 87.95}, "sites": [["Cu", "1a", 0, 0, 0], ["Cu", "1h", 0.5, 0.5, 0.5], ["H", "2i", 0.006, 0.451, 0.6746], ["H", "2i", 0.1915, 0.58, 0.2111], ["S", "2i", 0.3879, 0.0796, 0.7611], ["O", "2i", 0.1493, 0.4635, 0.2787], ["O", "2i", 0.254, 0.1778, 0.918], ["O", "2i", 0.2792, 0.211, 0.6156], ["O", "2i", 0.301, 0.8394, 0.1487], ["O", "2i", 0.338, 0.7768, 0.6746]], "relaxed_in": "r²SCAN", "starting_structure": "a measured one from the Crystallography Open Database"}, "ground_state": {"method": "r²SCAN", "program": "dft", "energy_above_hull_meV_per_atom": 0, "magnetic_order": "antiferromagnetic"}, "notes_on_the_results": {"notes": ["Every transition is moved up by 2.61 eV, which makes the least direct gap 4.23 eV, as in HSE06. The band gap in HSE06 is 4.21 eV, and without phonons nothing is absorbed between the two.", "The transition across r²SCAN's least direct gap is weak: its Kane energy 2|p|²/m is 0.04 eV, as a mean over polarisations. No transition at that point up to 3.0 eV higher has a mean Kane energy of 1 eV.", "Some polarisation reaches 1 per μm at 4.23 eV, and at 4.43 eV all of them do, a spread of 0.19 eV. The first polarisation lies at 49° from a and the last at 34° from a, 77° apart.", "Up to 11 eV, the mean ε₂, smoothed, has 5 peaks, of which the lowest in energy and the most prominent are 0.99 at 4.6 eV, 1.4 at 5.4 eV, 0.75 at 7.1 eV and 0.43 at 9.8 eV.", "The shift exceeds the gap that it corrects, so the strength of the absorption near the edge is uncertain. Where that absorption is strong, the index is uncertain too, even at long wavelengths. In a magnet one shift for all transitions is crude, and those within an ion's own shell, which colour many such crystals, are missing.", "The remaining notes are on the crystal's structure and ground state.", "Without a U, the gap in r²SCAN of a compound with moments on an open d shell can be several times too narrow."]}, "run_times": {"this_property": ["HSE06 single point with band energies (36 atoms, 24 k-points, bands at 5 k-points, spin-polarised): 83 s on 16 vCPUs (AMD EPYC).", "r²SCAN single point with independent-particle optics, 2 runs (36 atoms, 120 k-points, spin-polarised): 1.9 min (1 k-point for the optics, 47 empty bands) and 26 min (87 empty bands) on 16 vCPUs (AMD EPYC).", "Together these used 7.9 vCPU-hours."]}}